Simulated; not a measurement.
{"material": "A free film of polar orthorhombic (Pca2₁) Hf0.5Zr0.5O2 with (001) faces, 6 layers of cations thick, in a 1×2 cell, at its crystal's own lattice, with 2 × (OH⁻ added on the polarisation's positive face and H⁺ added on its negative one) in the cell, doped with 1 × (2 Nd for Hf and 1 O vacancy) in the cell", "series": ["A free film of polar orthorhombic (Pca2₁) Hf0.5Zr0.5O2 with (001) faces, 6 layers of cations thick, in a 1×2 cell, at its crystal's own lattice, with 2 × (OH⁻ added on the polarisation's positive face and H⁺ added on its negative one) in the cell, doped with 1 × (a dopant's neutral group) in the cell. What changes is the dopant.", "A free film of a compound in the phase polar orthorhombic (Pca2₁) with (001) faces, 6 layers of cations thick, in a 1×2 cell, at its crystal's own lattice, with 2 × (OH⁻ added on the polarisation's positive face and H⁺ added on its negative one) in the cell, doped with 1 × (2 Nd for the host's cation and 1 O vacancy) in the cell. What changes is the compound.", "A free film of Hf0.5Zr0.5O2, 6 layers of cations thick, with 4 in each, at its crystal's own lattice, doped with 1 × (2 Nd for Hf and 1 O vacancy) in the cell. What changes is the phase and its face."], "method": "Plane-wave PAW DFT in VASP 6.6.1, with static nuclei and a 600 eV cutoff, on a neutral periodic film of Zr12Hf10Nd2O49H4 with 14 Å of vacuum and a dipole correction. It was cut from the crystal's r²SCAN+rVV10 structure (indexed on a cell of 5.249, 5.038 and 5.061 Å at 90.0°, 90.0° and 90.0°), with a face of 5.038 × 10.498 Å at 90.0°. Hf and Zr fill alternate planes, which cross the film. The 4f shell of Nd is held in the core. Energies are on a 2×1 k-mesh that is shifted off Γ. Levels are on a 2×1 one with Γ, which can miss a band's edge, and so are HSE06's energies, as differences from r²SCAN+rVV10's. One-shot HSE06 is HSE06's energy and levels on r²SCAN+rVV10's orbitals, without self-consistency. There is no vibrational energy, substrate or electrode. The cell has 24 cation sites, 4 in each layer, so the dopants aren't dilute. At each depth the learned potential PET-MAD, with an electrostatic term of ours, searched their sites and surroundings, from the undoped film's r²SCAN+rVV10 structure. The dopants stay in the named layers of cations, or for an anion beside them, and anything that only balances their charge may lie about a layer further. The middle is only 2 layers under a face's, so it isn't the bulk. It is both central layers, which dopants may share, so the sign of the vacuum's step there can depend on which the search took. The faces' water and hydroxyls start as in the undoped film. Their protons may move, and their O may be replaced or taken, but they weren't otherwise searched again. A vacancy is the undoped film's site that ends empty, so one at an adsorbed water's or hydroxyl's place means that this has filled the vacancy in the lattice. A dopant may also take a Zr's place, and that Zr then takes a nearby Hf's in its layer. r²SCAN+rVV10 relaxed the lowest few, with every atom free and steps from PET-MAD, and the other functionals' values are single points on the lowest that keeps the phase, or failing that the lowest. For the solution energy the undoped film takes up 2 cations of hexagonal Nd2O3 and gives off 2 cations of monoclinic HfO2. By our own mark, a doped film keeps its phase if the bonds of the half of its cations that lie furthest from the dopants are, as vectors, within 0.16 Å of the undoped film's on average.", "known_errors": ["r²SCAN+rVV10's segregation energies, against 4 estimated from annealed surfaces (Y in ZrO2 and Al2O3, Ca in MgO and Mg in Al2O3): 143% off on average (our mark is 50%), and 3 are too large in size; 4 of 4 have the right sign. This missed our marks. Their trends across dopants, and the solution energies, are unchecked.", "The crystals' ionisation energies in HSE06, one-shot or self-consistent, against 9 from photoemission on oxides and GaN: 7% off on average (our mark is 10%), and 3 are too large in size; the changes between them are 71% off (mark 50%), and 24 of 27 go the right way. This missed our marks.", "A search with twice the effort, from another seed, found a lower form, by over 0.05 eV a cell, in 3 of 35 of the dopants' depths that keep their phase. The largest gain was 1.05 eV a cell, or 70% of their mean solution energy.", "With hydrogen on the faces, the levels depend on which of several nearly tied arrangements is lowest. In 33 of our first 94 watered films with several forms, those within 0.1 eV of each other differed by over 0.5 eV in the vacuum's step, and by up to 1.9 eV, or 30% of an ionisation energy.", "In PBEsol, Quantum ESPRESSO's energies for each area differ from VASP's by 1.1% on average, in 82 of our bare films.", "On average over the 306 of our bare Hf0.5Zr0.5O2 films that had both, one-shot HSE06 differs from self-consistent HSE06 by 0.2% in the energy for each area, +0.05 eV (+0.6%) in the ionisation energy and +0.13 eV (+2.4%) in the gap.", "A dopant's own empty level may be further off. One-shot gaps are wider than self-consistent ones by 10% in TiO2, 32% in CeO2, and within 5% of them in our other compounds that had both.", "A doped film often has several nearly tied forms, and which is lowest can change the vacuum's step by 1 eV, or as much as its whole size."], "doubts": ["Some of these results are doubtful; see the notes after them."], "thickness_at_the_crystal's_density_nm": 1.52, "the_polarisation's_positive_face": "bottom", "segregation_energy_eV_per_Nd": {"about": "The film's energy with the dopants there, over that with them in its middle.", "in the top layer": {"r²SCAN+rVV10": -0.628, "r²SCAN": -0.584, "PBEsol": -0.479, "LDA": -0.507, "one-shot HSE06": -0.511, "methods_agree_on_the_sign": "yes"}, "in the bottom layer": {"r²SCAN+rVV10": -0.679, "r²SCAN": -0.635, "PBEsol": -0.512, "LDA": -0.531, "one-shot HSE06": -0.495, "methods_agree_on_the_sign": "yes"}}, "about_the_edges": "Against the vacuum beside each face. The film's own edges are its last filled and first empty levels, wherever in the film they lie.", "the_undoped_film's_own_edges_eV": {"r²SCAN+rVV10": {"top": {"ionisation_energy": 5.89, "electron_affinity": 1.69}, "bottom": {"ionisation_energy": 6.86, "electron_affinity": 2.65}, "gap": 4.21}, "one-shot HSE06": {"top": {"ionisation_energy": 6.64, "electron_affinity": 1.31}, "bottom": {"ionisation_energy": 7.61, "electron_affinity": 2.27}, "gap": 5.33}}, "about_the_sites": "Coordinations are Hoppe's effective ones, with their weighted bond lengths, and charges are Bader's. A vacancy's place is the undoped film's O site that is left over when the others are paired with the doped film's anions. Those often move so that two or more sites share the vacancy, and another of them, a few Å away, could then as well have been given.", "with_the_dopants": {"in the top layer": {"search": "PET-MAD relaxed 1592 starts, of which 1 left the phase, and r²SCAN+rVV10 relaxed 3. Of PET-MAD's starts, 19 came from the forms that like dopants or hosts take. The others ended +0.00 and +0.08 eV from this one.", "r²SCAN+rVV10_change_in_the_bonds_far_from_them_A": 0.02, "that_change_in_each_layer_from_the_top_A": [0.71, 0.26, 0.14, 0.03, 0.01, 0.01], "solution_energy_eV_per_Nd": {"r²SCAN+rVV10": -0.59, "r²SCAN": -0.587, "PBEsol": -0.549, "LDA": -0.593, "one-shot HSE06": -0.624, "methods_agree_on_the_sign": "yes"}, "change_from_the_undoped_film_in_the_top's_vacuum_over_the_bottom's_eV": {"r²SCAN+rVV10": -0.39, "r²SCAN": -0.39, "PBEsol": -0.38, "LDA": -0.39}, "the_film's_own_edges_eV": {"r²SCAN+rVV10": {"top": {"ionisation_energy": 5.34, "electron_affinity": 1.31}, "bottom": {"ionisation_energy": 6.69, "electron_affinity": 2.66}, "gap": 4.03}, "one-shot HSE06": {"top": {"ionisation_energy": 6.09, "electron_affinity": 0.92}, "bottom": {"ionisation_energy": 7.44, "electron_affinity": 2.27}, "gap": 5.18}}, "r²SCAN+rVV10_sites": [{"what": "Nd", "depth_under_the_top_layer_A": -0.37, "coordination": 4.9, "bond_A": 2.337, "bader_charge_e": 2.17}, {"what": "Nd", "depth_under_the_top_layer_A": -0.19, "distances_to_those_before_A": [5.06], "coordination": 5.5, "bond_A": 2.354, "bader_charge_e": 2.21}, {"what": "O vacancy", "depth_under_the_top_layer_A": -1.06, "distances_to_those_before_A": [1.76, 4.22]}]}, "in the middle": {"search": "PET-MAD relaxed 912 starts, of which 354 left the phase, and r²SCAN+rVV10 relaxed 9. Of PET-MAD's starts, 16 came from the forms that like dopants or hosts take. The others ended -0.61 (out of the phase), +0.00, +0.35, +0.47, +0.47, +0.69, +0.79 and +0.91 eV from this one.", "r²SCAN+rVV10_change_in_the_bonds_far_from_them_A": 0.15, "that_change_in_each_layer_from_the_top_A": [0.49, 0.52, 0.42, 0.2, 0.06, 0.04], "solution_energy_eV_per_Nd": {"r²SCAN+rVV10": 0.037, "r²SCAN": -0.003, "PBEsol": -0.069, "LDA": -0.086, "one-shot HSE06": -0.113, "methods_agree_on_the_sign": "no"}, "change_from_the_undoped_film_in_the_top's_vacuum_over_the_bottom's_eV": {"r²SCAN+rVV10": 1.16, "r²SCAN": 1.17, "PBEsol": 1.11, "LDA": 1.12}, "the_film's_own_edges_eV": {"r²SCAN+rVV10": {"top": {"ionisation_energy": 6.99, "electron_affinity": 2.86}, "bottom": {"ionisation_energy": 6.78, "electron_affinity": 2.66}, "gap": 4.13}, "one-shot HSE06": {"top": {"ionisation_energy": 7.75, "electron_affinity": 2.42}, "bottom": {"ionisation_energy": 7.55, "electron_affinity": 2.21}, "gap": 5.34}}, "r²SCAN+rVV10_sites": [{"what": "Nd", "depth_under_the_top_layer_A": 4.94, "coordination": 6.1, "bond_A": 2.349, "bader_charge_e": 2.15}, {"what": "Nd", "depth_under_the_top_layer_A": 5.21, "distances_to_those_before_A": [3.53], "coordination": 6.0, "bond_A": 2.338, "bader_charge_e": 2.13}, {"what": "O vacancy", "depth_under_the_top_layer_A": 3.47, "distances_to_those_before_A": [1.82, 3.2]}]}, "in the bottom layer": {"search": "PET-MAD relaxed 1212 starts, of which 0 left the phase, and r²SCAN+rVV10 relaxed 3. Of PET-MAD's starts, 18 came from the forms that like dopants or hosts take. The others ended +0.03 and +0.22 eV from this one.", "r²SCAN+rVV10_change_in_the_bonds_far_from_them_A": 0.01, "that_change_in_each_layer_from_the_top_A": [0.01, 0.01, 0.03, 0.08, 0.24, 0.81], "solution_energy_eV_per_Nd": {"r²SCAN+rVV10": -0.642, "r²SCAN": -0.638, "PBEsol": -0.581, "LDA": -0.617, "one-shot HSE06": -0.608, "methods_agree_on_the_sign": "yes"}, "change_from_the_undoped_film_in_the_top's_vacuum_over_the_bottom's_eV": {"r²SCAN+rVV10": 0.35, "r²SCAN": 0.35, "PBEsol": 0.35, "LDA": 0.37}, "the_film's_own_edges_eV": {"r²SCAN+rVV10": {"top": {"ionisation_energy": 5.48, "electron_affinity": 1.69}, "bottom": {"ionisation_energy": 6.09, "electron_affinity": 2.3}, "gap": 3.79}, "one-shot HSE06": {"top": {"ionisation_energy": 6.25, "electron_affinity": 1.32}, "bottom": {"ionisation_energy": 6.87, "electron_affinity": 1.94}, "gap": 4.93}}, "r²SCAN+rVV10_sites": [{"what": "Nd", "depth_under_the_top_layer_A": 12.86, "coordination": 6.8, "bond_A": 2.449, "bader_charge_e": 2.19}, {"what": "Nd", "depth_under_the_top_layer_A": 12.71, "distances_to_those_before_A": [3.64], "coordination": 5.7, "bond_A": 2.388, "bader_charge_e": 2.18}, {"what": "O vacancy", "depth_under_the_top_layer_A": 13.98, "distances_to_those_before_A": [2.67, 2.04]}]}}, "r²SCAN+rVV10_structure_with_the_dopants_in_the_bottom_layer": {"cell_A": [[5.038, 0.0, 0.0], [-0.003, 10.498, 0.0], [0.0, 0.0, 30.9]], "fractional_positions": {"H": "0.4590 0.6220 0.7734; 0.4132 0.1327 0.7717; 0.2541 0.7252 0.2514; 0.7824 0.0448 0.2266", "O": "0.9528 0.4085 0.7438; 0.4418 0.1635 0.7427; 0.4466 0.6123 0.7425; 0.4893 0.8909 0.7403; 0.9029 0.1783 0.6851; 0.9299 0.6742 0.6846; 0.0318 0.9288 0.6828; 0.4768 0.3775 0.6726; 0.9752 0.4150 0.6620; 0.4513 0.6232 0.6605; 0.4418 0.1174 0.6600; 0.5204 0.8729 0.6584; 0.9180 0.0781 0.5993; 0.0672 0.8246 0.5983; 0.9354 0.5783 0.5954; 0.0667 0.3191 0.5933; 0.5451 0.3928 0.5839; 0.4582 0.1407 0.5791; 0.4596 0.6401 0.5789; 0.5358 0.8912 0.5784; 0.9199 0.6917 0.5165; 0.0678 0.9438 0.5162; 0.0686 0.4425 0.5153; 0.9273 0.1883 0.5146; 0.5416 0.3753 0.4992; 0.4571 0.6235 0.4977; 0.4592 0.1222 0.4964; 0.5375 0.8770 0.4963; 0.0780 0.8225 0.4362; 0.9311 0.5731 0.4343; 0.0743 0.3226 0.4339; 0.9325 0.0768 0.4304; 0.5423 0.3895 0.4171; 0.4579 0.6396 0.4168; 0.4607 0.1380 0.4144; 0.5409 0.8918 0.4129; 0.0546 0.9327 0.3552; 0.9359 0.6833 0.3511; 0.0322 0.4248 0.3503; 0.9763 0.1697 0.3408; 0.5163 0.3951 0.3368; 0.4512 0.6294 0.3368; 0.4889 0.1422 0.3323; 0.5348 0.8783 0.3267; 0.8542 0.5369 0.2781; 0.2496 0.3348 0.2674; 0.0130 0.8270 0.2656; 0.7788 0.0877 0.2541; 0.3996 0.6612 0.2540", "Zr": "0.1752 0.2922 0.7085; 0.2819 0.7741 0.7008; 0.7354 0.2472 0.6242; 0.7307 0.7387 0.6186; 0.2632 0.2707 0.5371; 0.2638 0.7737 0.5367; 0.7333 0.7420 0.4560; 0.7339 0.2415 0.4556; 0.2717 0.7766 0.3732; 0.2715 0.2722 0.3719; 0.2373 0.5047 0.2945; 0.7334 0.7262 0.2923", "Hf": "0.7337 0.5157 0.7020; 0.6731 0.0126 0.7003; 0.2568 0.4885 0.6191; 0.2574 0.9943 0.6180; 0.7295 0.5230 0.5380; 0.7255 0.0252 0.5379; 0.2665 0.4901 0.4565; 0.2646 0.9921 0.4546; 0.7215 0.5259 0.3756; 0.7210 0.0281 0.3714", "Nd": "0.2033 0.0174 0.2915; 0.7614 0.2914 0.2866"}}, "notes_on_the_results": {"doubts": ["The film with the dopants in the middle is only metastable. Another, in which the bonds far from them change by 0.56 Å, lies 0.61 eV a cell lower in r²SCAN+rVV10. No barrier towards the lower film was calculated, so this one may only rest on a shoulder on the way there.", "With the host's own atoms put back, the film with the dopants in the bottom layer relaxes in PET-MAD to 0.33 eV over the undoped film, so its values probably include a lasting rearrangement of the host or its protons.", "With the dopants in the middle, the bonds of a face's layer change by 0.49 Å, though the film passes our mark, so the values that count from it include that rearrangement.", "The undoped film may have such a lower form too, whether or not its own record has found one, so this doesn't show that the dopants cause it."]}, "run_times": ["a crystal's r²SCAN+rVV10 relaxation in VASP, with steps from PET-MAD, 2 runs (12 atoms): 219 to 473 s each on 16 vCPUs (AMD EPYC).", "a search of the faces with the learned potential PET-MAD, 4 runs (36 to 78 atoms): 232 to 714 s each on 16 vCPUs (AMD EPYC).", "a film's r²SCAN+rVV10 relaxation in VASP, with steps from PET-MAD, 20 runs (77 to 78 atoms): 861 to 2,250 s each on 16 vCPUs (AMD EPYC, Intel Xeon).", "a search of the dopants' sites with the learned potential PET-MAD, 16 runs (77 atoms): 374 to 779 s each on 32 vCPUs (AMD EPYC, Intel Xeon).", "a search of the dopants' sites with the learned potential PET-MAD, 11 runs (77 atoms): 49 to 226 s each on 8 vCPUs (AMD EPYC, Intel Xeon).", "a film's single points in VASP, in r²SCAN+rVV10, r²SCAN, PBEsol and the LDA, with Bader's charges by critic2, 4 runs (77 to 78 atoms): 1,858 to 2,249 s each on 16 vCPUs (AMD EPYC, Intel Xeon).", "a film's r²SCAN+rVV10 single point in VASP, as a triplet, 4 runs (77 to 78 atoms): 3,995 to 4,324 s each on 16 vCPUs (AMD EPYC, Intel Xeon).", "a film's one-shot HSE06 single point in VASP, after one in r²SCAN+rVV10, 4 runs (77 to 78 atoms): 590 to 677 s each on 32 vCPUs (AMD EPYC).", "a crystal's single points in VASP, in r²SCAN+rVV10, r²SCAN, PBEsol and the LDA, with Bader's charges by critic2, 2 runs (5 to 24 atoms): 89 to 470 s each on 8 vCPUs (AMD EPYC).", "a crystal's one-shot HSE06 single point in VASP, after one in r²SCAN+rVV10 (24 atoms): 182 s on 16 vCPUs (AMD EPYC).", "a crystal's r²SCAN+rVV10 relaxation in VASP, with steps from PET-MAD (5 atoms): 235 s on 8 vCPUs (AMD EPYC).", "a crystal's one-shot HSE06 single point in VASP, after one in r²SCAN+rVV10, 2 runs (5 to 12 atoms): 54 to 135 s each on 8 vCPUs (AMD EPYC).", "a crystal's single points in VASP, in r²SCAN+rVV10, r²SCAN, PBEsol and the LDA, with Bader's charges by critic2 (12 atoms): 176 s on 16 vCPUs (AMD EPYC)."]}